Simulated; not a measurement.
{"formula": "Cs2AgVS4", "space_group": "Fddd", "property": "the gap in a hybrid whose exact exchange follows the crystal's screening at every distance", "method": {"name": "a range-separated dielectric-dependent hybrid, starting from the crystal as relaxed in r²SCAN+rVV10", "program": "dft", "run_in": "DD-RSH-CAM with spin–orbit coupling", "in_general": "DD-RSH-CAM (Chen et al., 2018, Phys. Rev. Materials 2, 073803) has full exact exchange at short range, and at long range a share 1/ε∞, by r²SCAN. Elements beyond Ni bring spin–orbit coupling, except beside some lanthanides. Zero-point motion is omitted. On 37 semiconductors without O or Cu, at measured cells, its mean error was 0.16 eV, and plain HSE06's 0.22. Many oxides' gaps are 0.5 to 1 eV too wide. The DFT code gives the permittivity, the screening and the levels. Our own scripts fit the range, and find the band edges, taking levels between the k-mesh's points from a like hybrid of shorter range.", "caveats": ["Where a band edge is made of d levels whose shell isn't full, DD-RSH-CAM's gap can be far too wide: by 1 to 3 eV in the monoxides from MnO to NiO (Liu et al., 2020, J. Phys.: Condens. Matter 32, 015502). In our tests it is 0.7 eV too wide in TiO₂, whose shell is empty, and in LiCoO₂, whose cobalt has no moment, it is 6.5 eV where HSE06 gives 4.2."]}, "notes": ["Where a band edge is made of d levels whose shell isn't full, DD-RSH-CAM's gap can be far too wide: by 1 to 3 eV in the monoxides from MnO to NiO (Liu et al., 2020, J. Phys.: Condens. Matter 32, 015502). In our tests it is 0.7 eV too wide in TiO₂, whose shell is empty, and in LiCoO₂, whose cobalt has no moment, it is 6.5 eV where HSE06 gives 4.2."], "values": {"band_gap_by_DD-RSH-CAM_in_eV": 3.52, "excess_of_the_least_direct_gap_over_the_band_gap_by_DD-RSH-CAM_in_eV": 0.34, "electronic_permittivity_by_r²SCAN": 4.14, "inverse_range_of_the_screening_in_Å⁻¹": 1.21}, "structure": {"origin_choice": 2, "cell": {"a": 5.812, "b": 13.916, "c": 23.981}, "sites": [["Cs", "16g", 0.125, 0.125, 0.4448], ["Ag", "8a", 0.125, 0.125, 0.125], ["V", "8b", 0.125, 0.125, 0.625], ["S", "32h", 0.0799, 0.2823, 0.9283]], "relaxed_in": "r²SCAN+rVV10", "starting_structure": "a measured one from the Crystallography Open Database"}, "notes_on_the_results": {"notes": ["The DFT code calculated the crystal as relaxed in r²SCAN+rVV10, with no atom moved, and made its orbitals self-consistent in the dielectric-dependent hybrid DD-RSH-CAM. Here its share of exact exchange falls from 100% at short range to 24.1% at long range, and the rest is PBE's. The share is half way down when two electrons are 0.39 Å apart.", "The share at long range is the inverse of the electronic permittivity, which by perturbation theory in r²SCAN is 4.14, the mean of the principal values 3.62, 3.81 and 4.99.", "The inverse range, μ = 1.21 Å⁻¹, is fitted to the screening, as calculated at 2026 wavevectors in the random-phase approximation on r²SCAN's bands.", "Band gap in DD-RSH-CAM, with spin–orbit coupling: 3.52 eV, indirect, from a point near k = (0.52, 0, 0.05) to the zone-boundary point k = (0, 1, 0). The least direct gap is 3.86 eV, at a point near k = (0.52, 0, 0.05). Without the coupling the band gap is the same. The change that the coupling makes was found on a coarser k-mesh. Here k is in the reciprocal axes of the conventional cell."]}, "run_times": {"this_calculation": ["r²SCAN DFPT permittivity and Born charges with their ground state (16 atoms, 40 k-points, 40-point k-mesh for the density and further k-points of its own for the field's response): 18 s on 16 vCPUs (Intel Xeon).", "RPA@r²SCAN dielectric matrix at one q-point with its ground state (16 atoms, 3 k-points, 2,023 empty bands, 150 eV screening cutoff): 2.4 min on 16 vCPUs (Intel Xeon).", "DD-RSH-CAM single point, 2 runs (16 atoms): 75 s (15 k-points) and 2.2 min (24 k-points) on 16 vCPUs (Intel Xeon).", "DD-RSH-CAM's screened stand-in single point with band energies, 2 runs (16 atoms): 3.7 min (24 k-points, bands at 1 k-point) and 6.7 min (15 k-points, bands at 5 k-points) on 16 vCPUs (Intel Xeon).", "r²SCAN+SOC single point with band energies (16 atoms, 20 k-points, with a search for the band edges over many further k-points): 19 s on 16 vCPUs (AMD EPYC).", "DD-RSH-CAM+SOC single point (16 atoms, 15 k-points): 15 min on 16 vCPUs (AMD EPYC).", "DD-RSH-CAM's screened stand-in+SOC single point with band energies (16 atoms, 15 k-points, bands at 3 k-points): 8.4 min on 32 vCPUs (AMD EPYC).", "Together these used 13 vCPU-hours."]}}